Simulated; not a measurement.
{"formula": "Y3Au2Ga9", "space_group": "Immm", "property": "orbital make-up of the electronic states", "method": {"name": "r²SCAN, with Löwdin's projections of the states", "program": "our DFT code", "known_error": "In our tests on 61 crystals, our DFT code and VASP agreed within 0.05 eV on a centre and 1 point on a share nine times in ten, but another choice of orbitals often changes a share by 10 to 60% of itself, and typically moves a centre by 0.1 eV, or by 0.3 for an early metal's d and 0.7 for a metal's p."}, "notes": ["Our DFT code projects the states on free atoms' orbitals, made orthogonal by Löwdin's method, and our own script averages over energy, so counts and shares are approximate.", "A shell's centre is the mean energy of the middle 80% of its filled states, over all its element's atoms, and its marks are the means around their 10% and 90% points. Its count includes its share of the bonds, so a formally empty shell has one too.", "Energies are from the Fermi level, and states are counted down to −12 eV, or −17 for Y 4d, Ga 4s and Ga 4p. A shell may have gaps between its marks, so its centre is a mean and needn't be a level. Weight in a distant band can pull a mark far out, and the centre too.", "Densities of states are of both spins, and are converged to about 5%, except beside narrow peaks and in dips. Those at the Fermi level are averaged over about 0.1 eV, so beside a steep edge they take in its tail.", "The rest of the states lies in shells that aren't named, such as most elements' outer s, or in no orbital, as between the atoms. Most metals' empty p shells aren't projected on, so their neighbours' counts and shares take in part of that weight.", "The d shell of Y is wide enough to take in part of the neighbours' states, so its weight in the filled states and at the Fermi level can be too high.", "These states are calculated without spin–orbit coupling, which would split Au 5d."], "values": {"filled_shells": {"Y 4d": {"electrons_per_atom": 2.2, "centre_eV": -2.64, "lower_mark_eV": -7.6, "upper_mark_eV": -0.4}, "Au 5d": {"electrons_per_atom": 9.5, "centre_eV": -5.69, "lower_mark_eV": -7.0, "upper_mark_eV": -4.0}, "Ga 4s": {"electrons_per_atom": 1.1, "centre_eV": -7.04, "lower_mark_eV": -10.3, "upper_mark_eV": -2.3}, "Ga 4p": {"electrons_per_atom": 2.2, "centre_eV": -3.86, "lower_mark_eV": -8.5, "upper_mark_eV": -1.1}}, "states_at_the_fermi_level_per_eV_per_atom": 0.28, "mean_states_per_eV_per_atom_in_ranges_from_the_fermi_level": {"−1.5 to 0 eV": 0.33, "−0.3 to 0 eV": 0.28, "0 to 0.3 eV": 0.3, "0 to 1.5 eV": 0.35}, "shares_at_the_fermi_level_percent": {"Y 4d": 41, "Ga 4p": 36, "Ga 4s": 12, "Au 5d": 4, "the rest": 7}, "states_at_the_fermi_level_per_eV_per_atom_of_its_element": {"Y 4d": 0.54, "Au 5d": 0.08, "Ga 4s": 0.053, "Ga 4p": 0.16}}, "structure": {"cell": {"a": 4.2, "b": 10.192, "c": 12.304}, "sites": [["Y", "2a", 0, 0, 0], ["Y", "4i", 0, 0, 0.3222], ["Au", "4h", 0, 0.2217, 0.5], ["Ga", "2d", 0.5, 0, 0.5], ["Ga", "8l", 0, 0.274, 0.138], ["Ga", "8l", 0, 0.378, 0.3326]], "relaxed_in": "r²SCAN", "starting_structure": "a calculated one from the Alexandria database"}, "ground_state": {"method": "r²SCAN", "program": "our DFT code", "energy_above_hull_meV_per_atom": 19, "magnetic_order": "none"}, "notes_on_the_results": {"notes": ["Within 1.5 eV of the Fermi level the density of states, per eV and atom and averaged over about 0.1 eV, is highest (0.47) at the upper end of that range. Within 1.5 eV of the Fermi level it is lowest (0.25) at +0.55 eV."]}, "run_times": {"this_property": ["Our DFT code, r²SCAN single point with density of states (14 atoms, 9×9×9 k-mesh, 17×17×17 k-mesh for the density of states): 2.5 min on 16 vCPUs (AMD EPYC)."]}}